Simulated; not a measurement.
{"what": "Modifying a surface, as before an etch: OH replaced by F, on a rearranged form of hydroxylated hexagonal La₂O₃(0001), with OH", "coverage": "6 exchanges in the cell, which is 5.0 per nm², or 2/3 for each (1×1) cell of the unreconstructed face", "series": "The coverage changes, through 1, 3, 6, 9 and 12 in the cell.", "method": "Plane-wave PAW DFT in our DFT code, with a smooth cutoff centred on 570 eV, a Γ-centred 2×2 mesh, a dipole correction, and Gaussian smearing of 0.02 eV, extrapolated to zero. Slabs and gases were relaxed in r²SCAN+rVV10. RPBE, rev-vdW-DF2 and HSE06 are single points on the r²SCAN+rVV10 structures and lattice, and of those only rev-vdW-DF2 has dispersion. The cell keeps the untreated lattice, so a modified layer can be strained. Energies have no zero-point, thermal or spin–orbit terms, and none is a barrier. Each slab's energy had a search for lower electronic states, spin-polarised ones included (a lighter one in HSE06). Each gas is the lowest of a few shapes, in each functional's own lowest spin, which needn't be the measured ground state.", "starting_surface": "La₃₆H₁₂O₆₀, over 120.3 Å². The slab was cut from the bulk crystal, with 2 layers of five planes, of which the lowest is held. Water was split on it, at places that were sought with the learned potential PET-MAD and ranked in r²SCAN+rVV10. Its top layer is an oxyhydroxide, with one OH in twelve buried. Its back is bare and relaxed. The ending has many forms. This is the lowest that a search found in this cell, and an adsorbate may bring about a lower one. All that, and any count in its name, describes the surface as it was first made. A further search with nothing added, on learned potentials and then in DFT, found a rearranged form, which is the start here. Its energy against the first, in eV a cell, is -0.18 in r²SCAN+rVV10, +0.01 in RPBE and -0.14 in rev-vdW-DF2. Back bonds broken: none. New ones: none. A real surface needn't have this form.", "search": "Basin hopping with short anneals, on the learned potentials PET-MAD-XS and PET-MAD-S (1.6), which have no spin, tried 7,336 structures, with the added atoms on the surface, in its bonds and beneath it. From the lowest, 400 more were tried on another learned potential. The lowest from a search that began on the surface as it was first made was a start and a candidate too. The lowest structures with other added elements were also tried here, first on a learned potential. The surface's own atoms could move, but none was added or lost beyond the exchange, which fixes only the net composition. A structure didn't count if a molecule had come off (but for a hydride that hydrogen bonds hold), if two like added atoms had bonded, if one lay among the held atoms, or if it stood over 6 Å above the starting top. DFT calculated 22 of them and relaxed 22, with PET-MAD-S choosing the optimiser's steps. The lowest in this cell needn't be the real surface's form, nor one that it can reach.", "known_errors": "This surface's values haven't been checked against measurements. On elemental metals, r²SCAN+rVV10 overbound 14 measured adatoms by a mean 12% of their bonds (0.41 eV), and RPBE erred by 5%. Against nine measured enthalpies of reactions among main-group gases, the bare electronic energies were off by a mean 2% (0.16 eV) in r²SCAN+rVV10, 8% in RPBE, 5% in rev-vdW-DF2 and 2% in HSE06. Against four of tungsten's fluorides, which also lack spin–orbit coupling, r²SCAN+rVV10 overbound by a mean 7% (0.9 eV). Removal energies haven't been checked against measurements, and aren't etch rates. They can jump by several eV between coverages, with how well the hole heals. Of about 1,600 whose remaining atoms another calculation also reached, a fifth were over 10% lower with the rest in its lowest known form. RPBE's removal energies can be far below the others'. In one test each on Si, TiN and HfO₂, relaxing the slabs in RPBE at its own volume raised them by 1, 5 and 19% (up to 0.65 eV), which closed under a fifth of that difference. A second search, twice as hard and from another seed, ended over 0.05 eV a cell above or below the first in 3 of 78 plain overlayers, and in 33 of 76 rebuilt layers. Those 33 differed by a median 3% of the mean reaction energy (0.04 eV), and four by over 10%. On the same structures and one k-point, VASP differed from our DFT code by a mean 0.7% in both 173 reaction energies (0.01 eV) and 100 removal energies (0.03 eV).", "lowest_structure_in_r²SCAN+rVV10": "The added atoms lie on the surface, and break none of its back bonds.", "reaction_energies_eV (negative is downhill)": [{"reaction": "OH(surface) + HF(g) → F(surface) + H₂O(g)", "mean_from_the_starting_surface": {"r²SCAN+rVV10": -0.87, "RPBE": -0.9, "rev-vdW-DF2": -0.82, "HSE06": -0.88}, "methods_on_its_sign": "they agree", "mean_from_3_to_6_in_the_cell": {"r²SCAN+rVV10": -0.81, "RPBE": -0.86, "rev-vdW-DF2": -0.77, "HSE06": -0.82}}, {"reaction": "OH(surface) + 1/2 F₂(g) → F(surface) + 1/2 O₂(g) + 1/2 H₂(g)", "mean_from_the_starting_surface": {"r²SCAN+rVV10": -1.19, "RPBE": -1.24, "rev-vdW-DF2": -1.11, "HSE06": -1.17}, "methods_on_its_sign": "they agree"}], "taking_off_an_atom": {"about": "The energy to take one atom of the surface into the gas, alone or with ligands from within 5 Å. PET-MAD-S ranked up to 12 unlike atoms that have enough within that reach, mostly with only their own and the nearest others, and DFT relaxed what the easiest of those left behind. That had no further search, so each value is an upper bound on its reaction's energy in this cell. A lone atom was taken from a modified site. Bonds and moves are net changes, since a like atom can drop into the hole. Only these products were tried.", "from_this_surface": [{"leaves_as": "LaF₃(g)", "its_unpaired_electrons_in_r²SCAN+rVV10": 0, "energy_eV": {"r²SCAN+rVV10": 6.82, "RPBE": 3.67, "rev-vdW-DF2": 6.0, "HSE06": 5.4}, "methods_on_the_sign": "they agree", "bonds_cut": {"La–O": 4, "La–F": 6}, "net_bonds_gained_by_the_rest": {"La–O": -1}, "its_ligands": "It had 2 of its 3 ligands, and took 1 from other atoms.", "atoms_tried": 9, "largest_move_of_the_rest_Å": 3.35}]}, "the_modified_layer": {"about": "All in r²SCAN+rVV10, as means over each group. For the surface's own atoms, two numbers are the values before and after the modification. Bonds are judged by distance. A back bond joins two of the starting surface's atoms, other than H and terminal groups, and counts as broken once it's 25% longer or another atom has gone into it. ICOHP (more negative for a stronger covalent bond, and not a bond energy) and the bond order ICOBI come from our DFT code's own, still provisional projection, and compare only between bonds of the same elements. Bader's charges are left out where their basins are in doubt. Löwdin's depend on the projection, and show only trends. An H on an anion can lie near enough to La to count as bonded to it, here and in the removals, which is only a contact.", "added_atoms": [{"atoms": "3 F, bonded to 3 La", "height_over_those_Å": 0.64, "Bader_charge_e": -0.82, "Löwdin_charge_e": -0.45, "F–La": {"length_Å": 2.481, "range_Å": [2.41, 2.66], "ICOHP_eV": -2.7, "ICOBI": 0.3}}, {"atoms": "2 F, bonded to 3 La", "height_over_those_Å": 1.31, "Bader_charge_e": -0.82, "Löwdin_charge_e": -0.48, "F–La": {"length_Å": 2.527, "range_Å": [2.38, 2.67], "ICOHP_eV": -2.48, "ICOBI": 0.28}}, {"atoms": "1 F, bonded to 2 La", "height_over_those_Å": 1.35, "Bader_charge_e": -0.81, "Löwdin_charge_e": -0.47, "F–La": {"length_Å": 2.406, "ICOHP_eV": -3.21, "ICOBI": 0.37}}], "lowest_and_highest_added_atom_over_the_starting_top_Å": [-1.83, -1.05], "mean_distance_to_the_nearest_like_added_atom_Å": {"F": 3.36}, "the_surface's_atoms": [{"atoms": "3 La, bonded to 1 F of the added atoms", "rise_Å": -0.01, "Bader_charge_e": [2.15, 2.17], "change_of_Löwdin_charge_e": 0.03, "back_bonds_an_atom": {"before": 6.3, "kept": 5.3, "lost_in_the_exchange": 1.0}, "kept_back_bonds": {"to": "O", "length_Å": [2.479, 2.488], "ICOHP_eV": [-3.34, -3.31], "ICOBI": [0.467, 0.462]}}, {"atoms": "4 La, bonded to 2 F of the added atoms", "rise_Å": 0.01, "Bader_charge_e": [2.13, 2.16], "change_of_Löwdin_charge_e": 0.06, "back_bonds_an_atom": {"before": 7.0, "kept": 5.0, "lost_in_the_exchange": 2.0}, "kept_back_bonds": {"to": "O", "length_Å": [2.523, 2.514], "ICOHP_eV": [-3.08, -3.11], "ICOBI": [0.447, 0.453]}}, {"atoms": "2 La, bonded to 3 F of the added atoms", "rise_Å": -0.02, "Bader_charge_e": [2.17, 2.21], "change_of_Löwdin_charge_e": 0.06, "back_bonds_an_atom": {"before": 7.5, "kept": 4.5, "lost_in_the_exchange": 3.0}, "kept_back_bonds": {"to": "O", "length_Å": [2.54, 2.54], "ICOHP_eV": [-2.98, -3.01], "ICOBI": [0.428, 0.437]}}], "broken_back_bonds_in_the_cell": 0}, "levels_eV": {"about": "The edges are the highest filled and lowest empty levels on the mesh, from the vacuum over the top face. The whole slab's are often states of its untreated back, so the upper half's take only levels with a third or more of their weight above about the starting slab's middle, and can jump by 1 eV or more as a level crosses that share. They are a thin slab's, which may be surface states, and aren't the bulk's ionisation energy or electron affinity.", "edges": {"r²SCAN+rVV10": {"before": {"whole_slab": [-4.64, -0.8], "upper_half": [-4.64, -0.8]}, "after": {"whole_slab": [-5.28, -1.0], "upper_half": [-5.28, -1.0]}}, "HSE06": {"before": {"whole_slab": [-5.26, -0.8], "upper_half": [-5.26, -0.8]}, "after": {"whole_slab": [-5.91, -0.85], "upper_half": [-5.91, -0.85]}}}, "rise_of_the_vacuum_level_over_the_held_atoms'_potential": {"r²SCAN+rVV10": 0.58, "RPBE": 0.56, "rev-vdW-DF2": 0.58, "HSE06": 0.6}}, "other_structures": {"others_that_r²SCAN+rVV10_relaxed_to_within_0.01_to_0.2_eV_a_cell": 6, "some_with_other_sites_or_bonds (which needn't be the next lowest)": [{"r²SCAN+rVV10_energy_above_this_one_eV_a_cell": 0.15, "added_atoms": "4 F bonded to 3 La; 2 F bonded to 2 La. Broken bonds of the surface's own: 0."}, {"r²SCAN+rVV10_energy_above_this_one_eV_a_cell": 0.16, "added_atoms": "4 F bonded to 3 La; 1 F bonded to 2 La; 1 F bonded to 4 La, with at least one of those over 0.6 Å above it. Broken bonds of the surface's own: 0. New ones: 2."}]}, "structure": {"about": "Relaxed in r²SCAN+rVV10, in Cartesian Å, and without its 63 deepest atoms.", "cell": [[11.786, 0.0, 0.0], [-5.893, 10.207, 0.0], [0.0, 0.0, 32.0]], "added": ["F -1.66 10.00 13.23", "F 1.76 3.58 13.22", "F 7.92 6.63 13.12", "F 7.40 2.59 12.59", "F 4.27 9.33 12.47", "F -4.20 9.23 12.45"], "others": ["H -2.09 3.74 14.22", "H 1.46 10.19 14.20", "H -0.03 6.84 14.20", "H 3.90 6.76 14.20", "O -1.92 3.66 13.28", "O 1.65 10.10 13.26", "O 3.84 6.65 13.24", "O -0.03 6.84 13.24", "O 4.18 2.46 12.35", "La -2.00 7.98 11.99", "La 9.48 1.38 11.98", "La 2.02 8.01 11.94", "La 2.23 1.35 11.94", "La -0.03 4.44 11.88", "La 3.64 4.61 11.88", "La 5.79 0.93 11.77", "La 5.86 7.64 11.74", "La 8.09 4.72 11.72", "O -0.07 1.90 11.46", "O 5.83 5.23 11.33", "O 1.64 5.86 11.12", "O -1.66 5.88 11.08", "O -0.02 8.73 11.06", "H -0.03 0.36 10.77", "H 5.86 3.70 10.67", "O 8.13 0.26 10.37", "O 9.38 3.22 10.36", "O 3.65 0.21 10.31", "O 4.03 7.20 10.27", "O 2.20 3.22 10.22", "O 7.70 7.05 10.19", "O 5.92 9.82 10.13", "O 5.96 2.92 10.07"]}, "run_times": ["r²SCAN+rVV10 relaxation of the starting surface in our DFT code, with other functionals' single points, 2 runs (108 atoms): 783 to 1,994 s each on 16 vCPUs (AMD EPYC, Intel Xeon).", "r²SCAN+rVV10 relaxations of a gas in our DFT code, with other functionals' single points, 6 runs (2 to 4 atoms): 29 to 1,851 s each on 8 vCPUs (AMD EPYC, Intel Xeon).", "r²SCAN+rVV10 relaxations with the treatment undone, in our DFT code (108 atoms): 1,415 s on 16 vCPUs (Intel Xeon).", "HSE06 single points in our DFT code, from r²SCAN+rVV10's states, 2 runs (102 to 108 atoms): 1,208 to 3,103 s each on 32 vCPUs (AMD EPYC 9755, Intel Xeon).", "basin hopping on the learned potentials PET-MAD-XS and PET-MAD-S (1.6), 3 runs (102 atoms): 1,183 to 1,569 s each on 16 vCPUs (AMD EPYC).", "random changes to structures, with no calculation, 2 runs: 7 s each on 4 vCPUs (AMD EPYC).", "relaxations with a learned potential, and not DFT, 4 runs (102 atoms): 1 to 27 s each on one shared H100.", "r²SCAN+rVV10 relaxations of a coverage's candidates in our DFT code, with other functionals' single points (102 atoms): 9,547 s on 16 vCPUs (AMD EPYC 9755).", "r²SCAN+rVV10 relaxations of the surfaces that products leave behind, in our DFT code, with other functionals' single points (98 atoms): 2,649 s on 16 vCPUs (AMD EPYC 9755)."]}